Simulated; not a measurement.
{"formula": "SnBi2", "space_group": "C2/m", "property": "optical response and colour of a metal", "method": {"name": "r²SCAN+rVV10", "program": "dft", "known_error": "In our tests on 21 metals, its reflectance near 633 nm missed the measured one by 4 percentage points in the median, but by 19 to 28 in copper, TiN and AuAl₂, and in an earlier test by 38 in VN."}, "notes": ["The spectrum is that of independent particles, without local fields or spin–orbit coupling. The free electrons' damping isn't calculated, but taken as 0.1 eV. The transitions between bands are smeared by 0.1 eV, and their lifetimes, which would smooth peaks and dips, are left out.", "A reflectance is a flat surface's at normal incidence, and the colour is that of its mirror reflection in daylight. They and ε are means over polarisations. The film is free-standing and has that mean ε, and the sunlight is AM1.5G. The sphere is far smaller than the wavelength, and a value for a range is a mean over photon energy.", "The lowest plasmon is taken as the first energy at which ε₁ rises through zero with an ε₂ under 2, or under 5 if that zero is sharp. The strongest peak of energy loss can lie far higher."], "caution": "The crystal's structure or ground state is in some doubt; see the notes after the results.", "structure": {"cell": {"a": 13.481, "b": 4.464, "c": 6.351, "beta": 90.47}, "sites": [["Sn", "4i", 0.1675, 0, 0.2517], ["Bi", "4i", 0.1714, 0, 0.7474], ["Bi", "4i", 0.4946, 0, 0.7556]], "relaxed_in": "r²SCAN+rVV10", "starting_structure": "a calculated one from the Open Quantum Materials Database"}, "values": {"unscreened_plasma_energy_of_free_electrons_eV": 8.95, "least_unscreened_plasma_energy_over_polarisations_eV": 7.89, "polarisation_of_plasmon_and_onset": "in the direction in which the crystal conducts best", "lowest_plasmon_eV": 5.12, "interband_onset_eV": null, "reflectance_percent": {"450 nm": 95, "550 nm": 95, "633 nm": 95, "650 nm": 95}, "permittivity_at_633_nm": {"ε1": -36, "ε2": 6.1}, "interband_ε2": {"0.5 eV": 186, "0.75 eV": 110, "1 eV": 44, "1.25 eV": 21, "1.5 eV": 12, "2 eV": 4.7, "3 eV": 1.3, "5 eV": 0.55}, "plasmonic_quality_−ε1/ε2_at_633_nm": 5.9, "colour_CIELAB": {"L*": 98, "a*": 0, "b*": 0, "C*": 0}, "sunlight_absorbed_by_an_opaque_piece_percent": 5, "daylight_through_a_10_nm_film_percent": 23, "width_of_hyperbolic_range_eV": 0.0, "absorption_of_a_small_sphere_in_water_um2_per_um3": {"400 to 700 nm": 2.5, "700 to 1350 nm": 0.5}, "mean_interband_ε2_from_800_to_2500_nm": 63}, "ground_state": {"method": "r²SCAN+rVV10", "program": "dft", "energy_above_hull_meV_per_atom": 74, "magnetic_order": "none"}, "notes_on_the_results": {"notes": ["The free electrons' plasma energy is 8.95 eV (9.6 along a, 9.3 along b and 7.9 along c). The plasmon is given for light polarised in the direction in which the crystal conducts best. With the transitions between bands, the lowest plasmon lies at 5.12 eV, where that polarisation's ε₁ rises through zero and ε₂, with the free electrons' part, is 0.78.", "Up to 8 eV, the mean ε₂ of the transitions between bands has a local peak of 7.1 at 6.1 eV. For light polarised in the direction in which the crystal conducts best, the ε₂ of the transitions between bands is already over 1 at 0.3 eV, the lowest energy that is looked at, so no onset is given. But it falls under 1 higher up. Counting only energies below 5 eV, it stays there longest from 3.06 eV, and that stretch ends at 5.21 eV. A clear window, in which it stays under 1 just above the plasmon, is looked for only where the plasmon lies under 5 eV.", "Between 0.5 and 5 eV, a small sphere of it in water absorbs with its most prominent peak at 4.45 eV, where its cross-section for each volume is 790 μm² per μm³ and ε is −3.5 + 0.57i for the polarisation that absorbs most. The sphere's plasmon needs ε₁ near −3.5 and a small ε₂.", "The remaining notes are on the crystal's structure and ground state.", "The crystal's relaxation moved far from the starting structure."]}, "run_times": {"this_property": ["r²SCAN+rVV10 single point with independent-particle optics (6 atoms, 320 k-points, 80-point k-mesh for the optics, 98 bands, k·p interpolation between the k-points): 46 s on 4 vCPUs (AMD EPYC)."]}}